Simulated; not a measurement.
{"formula": "NaBiO2", "space_group": "C2/c", "property": "Bader charges", "method": {"name": "r²SCAN, with Bader's analysis of the density", "program": "our DFT code", "known_error": "In our tests on over 100 crystals, our DFT code's and VASP's mean charges of an element differed by 0.01 e in the median, and by about 0.3 e at most, in perchlorates, where our DFT code's match a calculation with all the electrons."}, "notes": ["A Bader charge is not an oxidation state: in a salt it's usually smaller, and in an alloy it also counts how the atoms share the space.", "Our own script averages the atoms' charges, and gives any maximum of the density on a bond between two like atoms of a non-metal or metalloid to those atoms.", "The values leave out spin–orbit coupling.", "The remaining notes are on the crystal's structure and ground state.", "The gap in r²SCAN is typically 20 to 30% too narrow, by our tests."], "values": {"mean_charges_e": {"Na": 0.88, "Bi": 1.75, "O": -1.31}, "mean_basin_volumes_Å3": {"Na": 8.7, "Bi": 20.5, "O": 16.5}}, "structure": {"cell": {"a": 7.374, "b": 7.223, "c": 5.883, "beta": 127.64}, "sites": [["Na", "4e", 0, 0.1275, 0.25], ["Bi", "4e", 0, 0.6182, 0.25], ["O", "8f", 0.2114, 0.4237, 0.249]], "relaxed_in": "r²SCAN", "starting_structure": "a measured one from the Crystallography Open Database"}, "ground_state": {"method": "r²SCAN", "program": "our DFT code", "energy_above_hull_meV_per_atom": 0, "magnetic_order": "none"}, "run_times": {"this_property": ["Our DFT code, r²SCAN single point with Bader charges (8 atoms, 294 k-points): 12 s on 4 vCPUs (AMD EPYC)."]}}